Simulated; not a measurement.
{"formula": "ZrO2", "space_group": "P2_1/c", "property": "refractive index and optical absorption", "method": {"name": "r²SCAN by independent particles, moved to HSE06's gap, without excitons, local fields, phonons or spin–orbit coupling", "program": "dft", "known_error": "In our tests on 54 crystals with direct gaps over 1.2 eV, it missed the refractive index measured below the gap by 3% on average, while Abbe numbers were about a quarter too high, and absorption near the edge was often only half the measured."}, "notes": ["Coordinates of k are in the reciprocal axes of the conventional cell.", "The remaining notes are on the crystal's structure and ground state.", "The gap in r²SCAN is typically 20 to 30% too narrow, by our tests."], "structure": {"cell": {"a": 5.154, "b": 5.226, "c": 5.332, "beta": 99.41}, "sites": [["Zr", "4e", 0.2239, 0.0422, 0.2903], ["O", "4e", 0.0503, 0.7428, 0.5224], ["O", "4e", 0.4313, 0.1673, 0.6551]], "relaxed_in": "r²SCAN", "starting_structure": "a measured one from the Crystallography Open Database"}, "values": {"refractive_index_at_long_wavelengths": 2.12, "electronic_permittivity": 4.47, "refractive_index_at_589_nm": 2.16, "refractive_index_at_589_nm_by_polarisation": {"at 9° from c": 2.1, "along b": 2.18, "nearly perpendicular to the bc plane": 2.19}, "birefringence_at_long_wavelengths": 0.081, "birefringence_at_589_nm": 0.087, "abbe_number": 39, "onset_of_direct_absorption_at_1_per_μm_eV": 5.28, "onset_above_band_gap_eV": 0.06, "onset_of_direct_absorption_at_10_per_μm_eV": 6.05, "direct_absorption_at_589_nm_per_μm": 0, "efficiency_of_an_ideal_solar_cell_0.5_μm_thick_by_direct_absorption_percent": 0.0}, "measured": ["Measured on ZrO2 (phase not stated): electronic permittivity 4.8 (from refractive index squared).", "Measured on ZrO2 (phase not stated): electronic permittivity 4.8 (refractive index squared).", "Measured: refractive index 2.2 (baddeleyite, at 589 nm).", "Measured: refractive index 2.18 (baddeleyite, at 589 nm, mean over polarisations).", "Measured: refractive index 2.13 (monoclinic, at 589 nm).", "Measured: refractive index 2.19 (baddeleyite, at 589 nm, single value).", "Measured: size of the birefringence 0.07 (baddeleyite, single crystal, at 589 nm)."], "ground_state": {"method": "r²SCAN", "program": "dft", "energy_above_hull_meV_per_atom": 0, "magnetic_order": "none"}, "notes_on_the_results": {"notes": ["Every transition is moved up by 1.06 eV, which makes the least direct gap 5.26 eV, as in HSE06. The band gap in HSE06 is 5.21 eV, and without phonons nothing is absorbed between the two.", "The transition across r²SCAN's least direct gap, at a point near k = (0.45, 0, 0.14), is weak: its Kane energy 2|p|²/m is 0.54 eV, as a mean over polarisations. The first transition at that point whose mean Kane energy is 1 eV or more lies 1.55 eV higher.", "Some polarisation reaches 1 per μm at 5.26 eV, and at 5.82 eV all of them do, a spread of 0.56 eV.", "Up to 12 eV, the mean ε₂, smoothed, has peaks of 5.3 at 6.9 eV and 8.9 at 10.3 eV.", "The onsets share the error of HSE06's gap. In our tests on crystals other than halides to which it gave 4 to 6 eV, HSE06 missed 14 measured band gaps by 0.4 eV on average, nearly always too narrow, and 28 edges of absorption by as much, either way."]}, "run_times": {"this_property": ["HSE06 single point with band energies (12 atoms, 40 k-points, bands at 3 k-points): 41 s on 16 vCPUs (AMD EPYC).", "r²SCAN single point with independent-particle optics, 2 runs (12 atoms, 120 k-points): 20 s (1 k-point for the optics, 40 empty bands) and 8.0 min (53 empty bands) on 4 vCPUs (Intel Xeon).", "Together these used 44 vCPU-minutes."]}}